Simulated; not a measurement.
{"formula": "Sc3IrCu", "space_group": "Cmcm", "property": "plasma frequency and Fermi velocity", "method": {"name": "r²SCAN", "program": "The DFT code and BoltzTraP2 26.3.1", "known_error": "In our tests on 28 metals, its plasma frequencies missed the measured ones by 13% in the median and were mostly too high, most of all in the magnets Fe and FeSn, at 1.7 and 2.6 times the measured."}, "notes": ["BoltzTraP2 interpolated the bands from 484 irreducible k-points. The sums over the Fermi surface are at 300 K, without spin–orbit coupling. The plasma frequency is Drude's, unscreened. All electrons are taken to have one mean free path λ, which isn't calculated. Correlations that make electrons heavier are left out."], "values": {"plasma_frequency_eV": 3.5, "rms_fermi_velocity_1e5_m_per_s": 3.69, "resistivity_times_mean_free_path_1e-16_ohm_m2": 15.5, "lowest_plasma_frequency_eV": 3.03, "highest_plasma_frequency_eV": 3.89, "resistivity_times_mean_free_path_along_best_axis_1e-16_ohm_m2": 13.1, "resistivity_times_mean_free_path_along_worst_axis_1e-16_ohm_m2": 19.6}, "structure": {"cell": {"a": 4.56, "b": 17.98, "c": 4.56}, "sites": [["Sc", "4c", 0, 0.0734, 0.25], ["Sc", "4c", 0, 0.2502, 0.25], ["Sc", "4c", 0, 0.4273, 0.25], ["Ir", "4c", 0, 0.6578, 0.25], ["Cu", "4c", 0, 0.8392, 0.25]], "relaxed_in": "r²SCAN", "starting_structure": "a calculated one from the Alexandria database"}, "ground_state": {"method": "r²SCAN", "program": "dft", "energy_above_hull_meV_per_atom": 57, "magnetic_order": "none"}, "notes_on_the_results": {"notes": ["The plasma frequency is 3.89 eV along c, 3.54 along a and 3.03 along b, with a root mean square of 3.50. On their own k-mesh, these sums have 0.65 states per eV and atom at the Fermi level.", "The resistivity times λ is 13.1 × 10⁻¹⁶ Ω m² along c, 15.2 along a and 19.6 along b, with a harmonic mean of 15.5."]}, "run_times": {"this_property": ["r²SCAN single point with band energies, 5 runs (10 atoms, 280 k-points): from 11 s (bands at 79 k-points) to 23 s (bands at 320 k-points) on 16 vCPUs (AMD EPYC), summing to 91 s.", "BoltzTraP2, band interpolation and Boltzmann transport, 3 runs (10 atoms): from 4 s (6 bands, 79 irreducible k-points) to 4 s (6 bands, 484 irreducible k-points) on 4 vCPUs (AMD EPYC), summing to 12 s.", "Together these used 25 vCPU-minutes."]}}